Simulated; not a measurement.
{"formula": "Ti2FeRh9", "space_group": "P4/mmm", "property": "Bader charges", "method": {"name": "r²SCAN, with Bader's analysis of the density", "program": "our DFT code", "known_error": "In our tests on over 100 crystals, our DFT code's and VASP's mean charges of an element differed by 0.01 e in the median, and by about 0.3 e at most, in perchlorates, where our DFT code's match a calculation with all the electrons."}, "notes": ["Sites are numbered by element in the order of the structure's list, and are given only where an element's atoms differ by 0.05 e or more.", "A Bader charge is not an oxidation state: in a salt it's usually smaller, and in an alloy it also counts how the atoms share the space.", "Our own script averages the atoms' charges, and gives any maximum of the density on a bond between two like atoms of a non-metal or metalloid to those atoms.", "Electrons between the atoms, as in an electride, count as an atom's unless the density has a maximum there.", "The remaining notes are on the crystal's structure and ground state.", "r²SCAN puts the magnetic metals Cr, Fe and Co too low in energy beside many of their compounds, so one that has been made can seem unstable, most of all where that element is among its competing phases.", "r²SCAN can give a metal moments that are too large, or that the real one lacks, and can choose the wrong order."], "structure": {"cell": {"a": 3.805, "c": 11.422}, "sites": [["Ti", "2g", 0, 0, 0.3323], ["Fe", "1a", 0, 0, 0], ["Rh", "1c", 0.5, 0.5, 0], ["Rh", "2e", 0, 0.5, 0.5], ["Rh", "2h", 0.5, 0.5, 0.3323], ["Rh", "4i", 0, 0.5, 0.1642]], "relaxed_in": "r²SCAN", "starting_structure": "a calculated one from the Alexandria database"}, "values": {"mean_charges_e": {"Ti": 1.57, "Fe": 0.76, "Rh": -0.43}, "charges_of_unlike_sites_e": {"Rh1": -0.28, "Rh2": -0.51, "Rh3": -0.51, "Rh4": -0.4}, "mean_basin_volumes_Å3": {"Ti": 8.8, "Fe": 10.0, "Rh": 15.3}}, "ground_state": {"method": "r²SCAN", "program": "our DFT code", "energy_above_hull_meV_per_atom": 7, "magnetic_order": "ferromagnetic"}, "run_times": {"this_property": ["Our DFT code, r²SCAN single point with Bader charges (12 atoms, 648 k-points, spin-polarised): 45 s on 16 vCPUs (AMD EPYC)."]}}